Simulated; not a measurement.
{"formula": "Sr2AlSbS5", "space_group": "Cmc2_1", "property": "orbital make-up of the electronic states", "method": {"name": "r²SCAN, with Löwdin's projections of the states", "program": "our DFT code", "known_error": "In our tests on 61 crystals, our DFT code and VASP agreed within 0.05 eV on a centre and 1 point on a share nine times in ten, but another choice of orbitals often changes a share by 10 to 60% of itself, and typically moves a centre by 0.1 eV, or by 0.3 for an early metal's d and 0.7 for a metal's p."}, "notes": ["Our DFT code projects the states on free atoms' orbitals, made orthogonal by Löwdin's method, and our own script averages over energy, so counts and shares are approximate.", "A shell's centre is the mean energy of the middle 80% of its filled states, over all its element's atoms, and its marks are the means around their 10% and 90% points. Its count includes its share of the bonds, so a formally empty shell has one too.", "Energies are from the valence-band top, and states are counted down to −17 eV. A shell may have gaps between its marks, so its centre is a mean and needn't be a level. Weight in a distant band can pull a mark far out, and the centre too.", "The shares of the highest filled and the lowest empty state are means over any states that are degenerate with them. Those within 0.3 eV can differ, since a flatter band nearby can outweigh that state.", "The rest of the states lies in shells that aren't named, such as most elements' outer s, or in no orbital, as between the atoms. Most metals' empty p shells aren't projected on, so their neighbours' counts and shares take in part of that weight.", "The empty d shell of Sr is projected on for the shares, and not for the counts.", "The d shell of Sr is wide enough to take in part of the neighbours' states, so its weight in the filled states can be too high.", "These states are calculated without spin–orbit coupling, which would split Sb 5p.", "The remaining notes are on the crystal's structure and ground state.", "The gap in r²SCAN is typically 20 to 30% too narrow, by our tests."], "values": {"filled_shells": {"Al 3p": {"electrons_per_atom": 1.6, "centre_eV": null, "lower_mark_eV": null, "upper_mark_eV": -2.5}, "Sb 5s": {"electrons_per_atom": 1.9, "centre_eV": -7.89, "lower_mark_eV": -13.3, "upper_mark_eV": -0.5}, "Sb 5p": {"electrons_per_atom": 2.3, "centre_eV": null, "lower_mark_eV": null, "upper_mark_eV": -2.1}, "S 3p": {"electrons_per_atom": 5.0, "centre_eV": -2.45, "lower_mark_eV": -4.6, "upper_mark_eV": -1.1}}, "shares_within_0.3_eV_of_the_valence_band_top_percent": {"S 3p": 71, "Sb 5s": 16, "Sb 5p": 5, "Sr 4d": 4, "Al 3p": 1, "the rest": 4}, "shares_within_0.3_eV_of_the_conduction_band_bottom_percent": {"Sb 5p": 46, "S 3p": 18, "Sr 4d": 10, "Al 3p": 5, "the rest": 21}, "shares_of_the_highest_filled_state_percent": {"S 3p": 70, "Sb 5s": 18, "Sb 5p": 6, "Sr 4d": 3, "Al 3p": 1, "the rest": 2}, "shares_of_the_lowest_empty_state_percent": {"Sb 5p": 45, "S 3p": 14, "Sr 4d": 13, "Al 3p": 5, "the rest": 22}}, "structure": {"cell": {"a": 3.947, "b": 17.549, "c": 12.576}, "sites": [["Sr", "4a", 0, 0.1116, 0], ["Sr", "4a", 0, 0.1286, 0.3516], ["Al", "4a", 0, 0.4531, 0.2649], ["Sb", "4a", 0, 0.2018, 0.6432], ["S", "4a", 0, 0.0147, 0.6783], ["S", "4a", 0, 0.2842, 0.9982], ["S", "4a", 0, 0.3272, 0.3044], ["S", "4a", 0, 0.3403, 0.6734], ["S", "4a", 0, 0.4911, 0.9226]], "relaxed_in": "r²SCAN", "starting_structure": "a calculated one from the Alexandria database"}, "ground_state": {"method": "r²SCAN", "program": "our DFT code", "energy_above_hull_meV_per_atom": 34, "magnetic_order": "none"}, "notes_on_the_results": {"notes": ["Part of Al 3p lies far down, among the s bands, which pull its lower mark down to −12.7 eV, and can pull its centre too, which comes out at −6.83 eV, so neither is given as a value.", "Part of Sb 5p lies far down, among the s bands, which pull its lower mark down to −12.1 eV, and can pull its centre too, which comes out at −4.58 eV, so neither is given as a value."]}, "run_times": {"this_property": ["Our DFT code, r²SCAN single point with density of states, 2 runs (18 atoms, 147 k-points, 1,125-point k-mesh for the density of states): 90 s to 1.7 min each on 16 vCPUs (AMD EPYC).", "Of these, the runs added for the analysis of the shells (methods run: r²SCAN) used 24 vCPU-minutes.", "Of these, the runs added for the analysis of the band edges (methods run: r²SCAN) used 27 vCPU-minutes.", "A calculation may also rest on runs that weren't added for it."]}}